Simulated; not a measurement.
{"material": "amorphous Al₀.₅Si₀.₅N₁.₁₇ on Si", "family": "amorphous insulators on silicon, germanium and other cubic channels", "design": {"channel": "Si", "host": "Al", "guest": "Si", "share": 0.5, "nitrogen": 1}, "what": "one periodic stack of amorphous Al₀.₅Si₀.₅N₁.₁₇ and Si(001), with two interfaces", "formula": "Al37N97Si125", "method": "A stack is periodic, with two abrupt interfaces on Si(001), and has no native oxide, interlayer, hydrogen or fixed charge. The insulator has just enough extra anions to take the electrons of the faces' cut bonds. The insulator was melted and quenched between the faces by the learned potential PET-MAD, with every mass set to 25 u, under restraints that keep the channel whole, its back bonds free of anions, the anions apart and the film unpolarised. Then r²SCAN relaxed it for up to about eight steps at one k-point, with the channel's inner planes held, and lined up the two sides by the potentials at their atoms. The insulator's edges are medians over 5 cells of the glass alone, which PET-MAD quenched and r²SCAN relaxed. They are from PBE0 with 1/ε∞ of exact exchange, in one snapshot of PET-MAD's zero-point and 300 K vibrations. The channel's edges are HSE06's at r²SCAN's lattice, with the valence edge raised as spin–orbit coupling raises r²SCAN's. The code is our DFT code, but for the channel's lattice and spin–orbit shift and the glass's ε∞, which are VASP's.", "check_against_measurements": {"summary": "This method failed its check, against internal photoemission from one group on 12 channels and photoemission from seven groups on silicon. Between channels, a change in the insulator's conduction edge over the channel's valence edge was 0.68 eV off (root mean square), where 0.5 was allowed and predicting no change gives 0.70. A change of insulator was 0.69 eV off for electrons, against 0.64, and 0.87 for holes, against 0.92. Without silica, both were about twice as far off as predicting no change. Against internal photoemission, the conduction edges of insulators other than silica lay 0.5 eV too low on silicon, on average, and 0.5 eV too high on germanium. Barriers for holes were 0.7 eV too high on average, and Al₂O₃'s and HfO₂'s on silicon 0.9 to 2.3 eV too high. Nine of the alloy channels weren't compared, SiGe among them. The channel's gap, which the barrier for electrons subtracts, is unchecked, as are the density, the permittivity and the bonds.", "properties": {}}, "caveats": ["The potential feels no long-range field, and it sets where the ions near the interface end up, and so the interface's dipole. Melting eight pairs again in r²SCAN moved their mean barriers by up to 0.7 eV, and the standard errors leave that out.", "A stack has a gap if r²SCAN gives it over 0.3 eV at its one k-point. The others are averaged in, and the mean is unsound if they are the majority.", "By our own rule, a cell is partly crystallised if its cations' strongest Bragg peak is over half a perfect crystal's. Glassy ones have 0.15 to 0.4 of it, and some lie between.", "The hybrid's gaps of these glasses can miss those of real films by about 2 eV either way. Silica's is 9.9 eV against a measured 8.9 (Afanas'ev and Stesmans, 2000)."], "against_photoemission": "This very pair wasn't compared. In the check's AlN on Si, the insulator's conduction edge over the channel's valence edge is 1.70 eV below one group's measured value, and the barrier for holes is 0.53 eV below what follows from that group's gap of the insulator. This design may miss by another amount.", "this_stack": {"electron_barrier_ev": null, "hole_barrier_ev": null, "r2scan_gap_at_one_k_point_ev": 0.198}, "mean_of_all_stacks": {"electron_barrier_ev": null, "hole_barrier_ev": null, "percent_with_a_gap": 30.0}, "partly_crystallised": false, "strongest_bragg_peak_of_the_cations": 0.144, "mean_atom_of_the_channel_faces": {"bonds_to_insulator_anions": 1.812, "bonds_to_insulator_cations": 0.438, "bonds_along_the_face": 0.125, "share_with_under_four_bonds": 0.062}, "largest_force_left_ev_angstrom": 0.061, "quench_ps": 13.8, "structure_from_learned_potential": {"lattice_angstrom": [[10.88, 0.0, 0.0], [0.0, 10.88, 0.0], [0.0, 0.0, 32.212]], "sites_fractional": [["Si", 0.9651, 0.9694, 0.4184], ["Si", 0.2699, 0.2426, 0.4344], ["Si", 0.0234, 0.536, 0.4235], ["Si", 0.2401, 0.7449, 0.4269], ["Si", 0.5354, 0.9987, 0.4231], ["Si", 0.7239, 0.2396, 0.4216], ["Si", 0.4563, 0.4671, 0.4282], ["Si", 0.7728, 0.7389, 0.4264], ["Si", 0.1272, 0.3659, 0.3877], ["Si", 0.3812, 0.1182, 0.3846], ["Si", 0.1283, 0.8771, 0.3808], ["Si", 0.3692, 0.6219, 0.3836], ["Si", 0.6099, 0.3767, 0.3812], ["Si", 0.8689, 0.1276, 0.3789], ["Si", 0.6322, 0.8527, 0.381], ["Si", 0.8831, 0.6252, 0.3767], ["Si", 0.0015, 0.2525, 0.3397], ["Si", 0.2521, 0.0037, 0.3395], ["Si", 0.0054, 0.7538, 0.3367], ["Si", 0.2464, 0.4934, 0.3408], ["Si", 0.4955, 0.2459, 0.3384], ["Si", 0.7453, 0.9951, 0.3383], ["Si", 0.4958, 0.7431, 0.3392], ["Si", 0.7467, 0.4986, 0.3393], ["Si", 0.125, 0.125, 0.2955], ["Si", 0.375, 0.375, 0.2955], ["Si", 0.125, 0.625, 0.2955], ["Si", 0.375, 0.875, 0.2955], ["Si", 0.625, 0.125, 0.2955], ["Si", 0.875, 0.375, 0.2955], ["Si", 0.625, 0.625, 0.2955], ["Si", 0.875, 0.875, 0.2955], ["Si", 0.0, 0.0, 0.2533], ["Si", 0.25, 0.25, 0.2533], ["Si", 0.0, 0.5, 0.2533], ["Si", 0.25, 0.75, 0.2533], ["Si", 0.5, 0.0, 0.2533], ["Si", 0.75, 0.25, 0.2533], ["Si", 0.5, 0.5, 0.2533], ["Si", 0.75, 0.75, 0.2533], ["Si", 0.125, 0.375, 0.2111], ["Si", 0.375, 0.125, 0.2111], ["Si", 0.125, 0.875, 0.2111], ["Si", 0.375, 0.625, 0.2111], ["Si", 0.625, 0.375, 0.2111], ["Si", 0.875, 0.125, 0.2111], ["Si", 0.625, 0.875, 0.2111], ["Si", 0.875, 0.625, 0.2111], ["Si", 0.0, 0.25, 0.1689], ["Si", 0.25, 0.0, 0.1689], ["Si", 0.0, 0.75, 0.1689], ["Si", 0.25, 0.5, 0.1689], ["Si", 0.5, 0.25, 0.1689], ["Si", 0.75, 0.0, 0.1689], ["Si", 0.5, 0.75, 0.1689], ["Si", 0.75, 0.5, 0.1689], ["Si", 0.125, 0.125, 0.1267], ["Si", 0.375, 0.375, 0.1267], ["Si", 0.125, 0.625, 0.1267], ["Si", 0.375, 0.875, 0.1267], ["Si", 0.625, 0.125, 0.1267], ["Si", 0.875, 0.375, 0.1267], ["Si", 0.625, 0.625, 0.1267], ["Si", 0.875, 0.875, 0.1267], ["Si", 0.0072, 0.9973, 0.0822], ["Si", 0.2514, 0.2535, 0.08], ["Si", 0.0108, 0.4923, 0.0865], ["Si", 0.2538, 0.7533, 0.0822], ["Si", 0.5039, 0.9949, 0.0847], ["Si", 0.7506, 0.2458, 0.0847], ["Si", 0.4947, 0.4984, 0.0834], ["Si", 0.7572, 0.7488, 0.0857], ["Si", 0.1338, 0.3943, 0.0355], ["Si", 0.3805, 0.1159, 0.0421], ["Si", 0.1342, 0.8764, 0.0364], ["Si", 0.3848, 0.6341, 0.0384], ["Si", 0.612, 0.3593, 0.0438], ["Si", 0.8871, 0.1322, 0.0421], ["Si", 0.641, 0.8786, 0.0434], ["Si", 0.8939, 0.6256, 0.0479], ["Si", 0.9673, 0.2953, 0.9992], ["Si", 0.2836, 0.986, 0.9928], ["Si", 0.0386, 0.71, 0.9988], ["Si", 0.2164, 0.5791, 0.9953], ["Si", 0.5233, 0.2028, 0.9944], ["Si", 0.754, 0.0173, 0.0003], ["Si", 0.5582, 0.7221, 0.0013], ["Si", 0.7575, 0.4911, 0.0164], ["Al", 0.6409, 0.7217, 0.781], ["Al", 0.9026, 0.1835, 0.7835], ["N", 0.8857, 0.6137, 0.8354], ["Al", 0.0542, 0.1733, 0.6694], ["Al", 0.2619, 0.3283, 0.8491], ["Si", 0.0992, 0.1164, 0.4945], ["Si", 0.3952, 0.0589, 0.684], ["Al", 0.6946, 0.8544, 0.9278], ["N", 0.1767, 0.806, 0.6742], ["Al", 0.8413, 0.4983, 0.4714], ["Si", 0.5222, 0.2343, 0.8169], ["Al", 0.9323, 0.7477, 0.5691], ["Si", 0.3546, 0.4721, 0.9274], ["N", 0.1318, 0.4095, 0.5785], ["N", 0.9976, 0.2608, 0.9455], ["N", 0.4031, 0.5084, 0.7694], ["Si", 0.7832, 0.2081, 0.8476], ["N", 0.2114, 0.5152, 0.5114], ["Si", 0.0133, 0.9914, 0.8525], ["N", 0.481, 0.9897, 0.6436], ["N", 0.2142, 0.0742, 0.6844], ["N", 0.8108, 0.9262, 0.9621], ["Al", 0.3026, 0.7004, 0.6508], ["Si", 0.291, 0.0737, 0.8165], ["Al", 0.6063, 0.1244, 0.924], ["N", 0.2041, 0.9652, 0.6082], ["Si", 0.4635, 0.3161, 0.6526], ["N", 0.1795, 0.3811, 0.7999], ["Si", 0.8728, 0.9415, 0.6457], ["Al", 0.5472, 0.4368, 0.581], ["N", 0.6514, 0.1203, 0.9799], ["N", 0.2843, 0.1903, 0.569], ["Al", 0.7373, 0.2827, 0.6312], ["Si", 0.3025, 0.212, 0.9379], ["N", 0.8616, 0.8643, 0.5386], ["Si", 0.1809, 0.5778, 0.8967], ["Al", 0.9437, 0.8915, 0.7696], ["Al", 0.8328, 0.3512, 0.9321], ["Si", 0.1377, 0.9557, 0.6564], ["N", 0.5176, 0.7326, 0.5314], ["N", 0.96, 0.8574, 0.8253], ["N", 0.9188, 0.4827, 0.5218], ["Si", 0.5128, 0.7211, 0.5859], ["N", 0.5229, 0.1985, 0.5112], ["N", 0.0074, 0.971, 0.9061], ["N", 0.4537, 0.2034, 0.6925], ["Al", 0.1716, 0.6724, 0.4969], ["N", 0.2205, 0.0907, 0.9585], ["Si", 0.9114, 0.3602, 0.7092], ["Si", 0.6123, 0.088, 0.4898], ["Al", 0.1842, 0.8869, 0.5532], ["Si", 0.211, 0.0101, 0.7357], ["N", 0.5243, 0.4163, 0.6909], ["N", 0.3895, 0.8891, 0.9742], ["Si", 0.6238, 0.5783, 0.9414], ["Al", 0.0854, 0.113, 0.9244], ["N", 0.6646, 0.4683, 0.5389], ["N", 0.1082, 0.7263, 0.5498], ["N", 0.2337, 0.3809, 0.7239], ["Al", 0.8571, 0.233, 0.5034], ["Si", 0.1171, 0.3562, 0.9237], ["Si", 0.716, 0.6635, 0.6219], ["N", 0.2109, 0.1301, 0.7709], ["N", 0.7786, 0.2856, 0.6891], ["Si", 0.8141, 0.4793, 0.5614], ["Al", 0.1833, 0.4316, 0.666], ["N", 0.4106, 0.6463, 0.6898], ["N", 0.1543, 0.7024, 0.8658], ["Si", 0.125, 0.7523, 0.7244], ["N", 0.9912, 0.6895, 0.702], ["N", 0.2456, 0.151, 0.4767], ["N", 0.7484, 0.5086, 0.9131], ["Si", 0.8401, 0.6371, 0.714], ["Al", 0.62, 0.4008, 0.8893], ["Al", 0.3739, 0.9307, 0.6008], ["Si", 0.3542, 0.4515, 0.5021], ["N", 0.9875, 0.7252, 0.9492], ["Si", 0.6872, 0.0008, 0.7967], ["N", 0.7341, 0.6351, 0.4644], ["Al", 0.0279, 0.7004, 0.8318], ["N", 0.262, 0.3593, 0.9544], ["Si", 0.2834, 0.3402, 0.5838], ["Al", 0.7849, 0.9921, 0.5599], ["Al", 0.8965, 0.6075, 0.904], ["N", 0.3613, 0.9472, 0.5416], ["N", 0.7545, 0.3272, 0.4677], ["Si", 0.737, 0.9153, 0.7287], ["N", 0.763, 0.084, 0.5118], ["N", 0.5224, 0.9525, 0.476], ["N", 0.3948, 0.4157, 0.553], ["N", 0.7629, 0.0279, 0.6139], ["N", 0.9509, 0.8079, 0.6247], ["Si", 0.6361, 0.9412, 0.6373], ["N", 0.6623, 0.5964, 0.9923], ["N", 0.5769, 0.9622, 0.9065], ["Al", 0.409, 0.3519, 0.7289], ["N", 0.5404, 0.3049, 0.7666], ["N", 0.361, 0.9613, 0.7259], ["Al", 0.1683, 0.5794, 0.5763], ["N", 0.7245, 0.2499, 0.8978], ["N", 0.0585, 0.179, 0.6128], ["Si", 0.0487, 0.7149, 0.6528], ["N", 0.5003, 0.5, 0.4797], ["Si", 0.428, 0.8475, 0.5052], ["N", 0.0047, 0.029, 0.4647], ["N", 0.3439, 0.3728, 0.4516], ["Al", 0.3638, 0.1265, 0.522], ["N", 0.1849, 0.2353, 0.8938], ["N", 0.0459, 0.491, 0.9079], ["N", 0.0005, 0.251, 0.7414], ["N", 0.6668, 0.8561, 0.8235], ["Si", 0.2417, 0.4887, 0.7666], ["Al", 0.5557, 0.5723, 0.6719], ["N", 0.7419, 0.9167, 0.6777], ["N", 0.3939, 0.8258, 0.8832], ["N", 0.7283, 0.6274, 0.6745], ["N", 0.2656, 0.5973, 0.9443], ["N", 0.6574, 0.5571, 0.7904], ["N", 0.1054, 0.8923, 0.7491], ["N", 0.9162, 0.1127, 0.8384], ["N", 0.3193, 0.3659, 0.6358], ["Si", 0.9227, 0.8586, 0.9312], ["N", 0.3733, 0.201, 0.833], ["N", 0.6369, 0.1158, 0.4371], ["Si", 0.4595, 0.91, 0.7627], ["N", 0.1763, 0.9924, 0.8439], ["Si", 0.5428, 0.4548, 0.794], ["N", 0.8405, 0.353, 0.5931], ["N", 0.4608, 0.2049, 0.9429], ["N", 0.8185, 0.7771, 0.8989], ["Al", 0.8797, 0.9399, 0.4901], ["N", 0.2206, 0.6459, 0.7504], ["N", 0.8248, 0.0151, 0.7644], ["N", 0.1068, 0.0301, 0.5387], ["N", 0.371, 0.7592, 0.6035], ["N", 0.1153, 0.6549, 0.4425], ["Si", 0.3886, 0.6516, 0.7415], ["N", 0.5756, 0.3047, 0.6164], ["Si", 0.4566, 0.8569, 0.9294], ["Al", 0.0704, 0.4049, 0.5223], ["N", 0.1554, 0.5988, 0.6366], ["N", 0.8697, 0.4935, 0.7381], ["N", 0.8258, 0.6197, 0.5868], ["N", 0.6344, 0.8038, 0.6103], ["N", 0.512, 0.477, 0.9275], ["Al", 0.6261, 0.2936, 0.7145], ["N", 0.6465, 0.127, 0.8264], ["N", 0.604, 0.9693, 0.7517], ["Al", 0.8182, 0.4862, 0.7966], ["N", 0.0215, 0.2513, 0.5044], ["Al", 0.5123, 0.9098, 0.8533], ["N", 0.5453, 0.3757, 0.8403], ["Al", 0.6004, 0.3517, 0.5006], ["Al", 0.0019, 0.3338, 0.609], ["Si", 0.1561, 0.1057, 0.5822], ["N", 0.569, 0.7402, 0.9449], ["Al", 0.8108, 0.7782, 0.8432], ["N", 0.4104, 0.9676, 0.8093], ["Al", 0.2421, 0.8454, 0.8648], ["N", 0.0236, 0.3564, 0.6684], ["N", 0.5692, 0.5851, 0.6112], ["Si", 0.1498, 0.2775, 0.7593], ["N", 0.8188, 0.316, 0.8104], ["N", 0.8449, 0.3911, 0.9871], ["Al", 0.6117, 0.6128, 0.504], ["N", 0.8559, 0.8668, 0.439], ["N", 0.794, 0.769, 0.7485], ["N", 0.2881, 0.4714, 0.8787], ["N", 0.9926, 0.0081, 0.6707], ["N", 0.4804, 0.7545, 0.7656], ["N", 0.3023, 0.78, 0.4764]]}, "structure_after_r2scan": {"lattice_angstrom": [[10.88, 0.0, 0.0], [0.0, 10.88, 0.0], [0.0, 0.0, 32.212]], "sites_fractional": [["Si", 0.9565, 0.9789, 0.4185], ["Si", 0.2682, 0.2424, 0.4336], ["Si", 0.021, 0.5345, 0.4248], ["Si", 0.2377, 0.745, 0.4271], ["Si", 0.5314, 0.997, 0.4221], ["Si", 0.7176, 0.2394, 0.4201], ["Si", 0.455, 0.4664, 0.428], ["Si", 0.7753, 0.7347, 0.4267], ["Si", 0.1239, 0.3703, 0.3858], ["Si", 0.3779, 0.1182, 0.3831], ["Si", 0.1249, 0.8823, 0.3828], ["Si", 0.3684, 0.6224, 0.3837], ["Si", 0.6069, 0.3792, 0.3806], ["Si", 0.8635, 0.1301, 0.377], ["Si", 0.632, 0.8517, 0.3801], ["Si", 0.8831, 0.6231, 0.3754], ["Si", 0.0009, 0.2522, 0.339], ["Si", 0.2498, 0.0019, 0.339], ["Si", 0.0054, 0.7556, 0.3376], ["Si", 0.2465, 0.4943, 0.3404], ["Si", 0.4949, 0.2457, 0.3382], ["Si", 0.7435, 0.9941, 0.3378], ["Si", 0.4953, 0.742, 0.3387], ["Si", 0.746, 0.4978, 0.3386], ["Si", 0.125, 0.125, 0.2955], ["Si", 0.375, 0.375, 0.2955], ["Si", 0.125, 0.625, 0.2955], ["Si", 0.375, 0.875, 0.2955], ["Si", 0.625, 0.125, 0.2955], ["Si", 0.875, 0.375, 0.2955], ["Si", 0.625, 0.625, 0.2955], ["Si", 0.875, 0.875, 0.2955], ["Si", 0.0, 0.0, 0.2533], ["Si", 0.25, 0.25, 0.2533], ["Si", 0.0, 0.5, 0.2533], ["Si", 0.25, 0.75, 0.2533], ["Si", 0.5, 0.0, 0.2533], ["Si", 0.75, 0.25, 0.2533], ["Si", 0.5, 0.5, 0.2533], ["Si", 0.75, 0.75, 0.2533], ["Si", 0.125, 0.375, 0.2111], ["Si", 0.375, 0.125, 0.2111], ["Si", 0.125, 0.875, 0.2111], ["Si", 0.375, 0.625, 0.2111], ["Si", 0.625, 0.375, 0.2111], ["Si", 0.875, 0.125, 0.2111], ["Si", 0.625, 0.875, 0.2111], ["Si", 0.875, 0.625, 0.2111], ["Si", 0.0, 0.25, 0.1689], ["Si", 0.25, 0.0, 0.1689], ["Si", 0.0, 0.75, 0.1689], ["Si", 0.25, 0.5, 0.1689], ["Si", 0.5, 0.25, 0.1689], ["Si", 0.75, 0.0, 0.1689], ["Si", 0.5, 0.75, 0.1689], ["Si", 0.75, 0.5, 0.1689], ["Si", 0.125, 0.125, 0.1267], ["Si", 0.375, 0.375, 0.1267], ["Si", 0.125, 0.625, 0.1267], ["Si", 0.375, 0.875, 0.1267], ["Si", 0.625, 0.125, 0.1267], ["Si", 0.875, 0.375, 0.1267], ["Si", 0.625, 0.625, 0.1267], ["Si", 0.875, 0.875, 0.1267], ["Si", 0.0058, 0.9999, 0.082], ["Si", 0.2472, 0.2566, 0.0803], ["Si", 0.0071, 0.4944, 0.086], ["Si", 0.2523, 0.7562, 0.0823], ["Si", 0.5015, 0.998, 0.0845], ["Si", 0.7481, 0.2472, 0.0843], ["Si", 0.4923, 0.5, 0.0832], ["Si", 0.7535, 0.7515, 0.0856], ["Si", 0.1315, 0.3975, 0.0351], ["Si", 0.3759, 0.1205, 0.0427], ["Si", 0.1309, 0.8787, 0.0364], ["Si", 0.3806, 0.6357, 0.0387], ["Si", 0.6049, 0.3572, 0.044], ["Si", 0.8842, 0.1342, 0.0419], ["Si", 0.6368, 0.8814, 0.0433], ["Si", 0.8892, 0.6293, 0.048], ["Si", 0.963, 0.2988, 0.9991], ["Si", 0.2791, 0.9898, 0.9924], ["Si", 0.0345, 0.7122, 0.9986], ["Si", 0.2113, 0.5819, 0.9958], ["Si", 0.517, 0.2053, 0.9936], ["Si", 0.7494, 0.0204, 0.0005], ["Si", 0.5531, 0.7245, 0.0016], ["Si", 0.7517, 0.493, 0.017], ["Al", 0.6378, 0.7269, 0.7805], ["Al", 0.8982, 0.1893, 0.7833], ["N", 0.8807, 0.6195, 0.8357], ["Al", 0.0518, 0.1753, 0.6676], ["Al", 0.2576, 0.3339, 0.849], ["Si", 0.0955, 0.1222, 0.4946], ["Si", 0.3916, 0.063, 0.6832], ["Al", 0.6901, 0.858, 0.9281], ["N", 0.1736, 0.8096, 0.6738], ["Al", 0.8427, 0.4926, 0.4723], ["Si", 0.5175, 0.2398, 0.8168], ["Al", 0.9309, 0.7469, 0.5686], ["Si", 0.3498, 0.4765, 0.9275], ["N", 0.1312, 0.4128, 0.5787], ["N", 0.9919, 0.2659, 0.9453], ["N", 0.4005, 0.5141, 0.769], ["Si", 0.7783, 0.2136, 0.8474], ["N", 0.2107, 0.5142, 0.5102], ["Si", 0.0088, 0.9964, 0.8525], ["N", 0.4773, 0.9931, 0.6427], ["N", 0.2112, 0.0773, 0.6832], ["N", 0.806, 0.9302, 0.9622], ["Al", 0.2996, 0.7032, 0.6506], ["Si", 0.2871, 0.0785, 0.8162], ["Al", 0.6028, 0.1278, 0.9238], ["N", 0.201, 0.967, 0.607], ["Si", 0.4614, 0.3195, 0.6523], ["N", 0.177, 0.3863, 0.7996], ["Si", 0.8701, 0.9428, 0.6453], ["Al", 0.5458, 0.4382, 0.5802], ["N", 0.6459, 0.1234, 0.9805], ["N", 0.2786, 0.1926, 0.5668], ["Al", 0.7354, 0.2962, 0.6319], ["Si", 0.2972, 0.2158, 0.9375], ["N", 0.8602, 0.862, 0.5377], ["Si", 0.1773, 0.5836, 0.8966], ["Al", 0.9393, 0.8949, 0.7696], ["Al", 0.8281, 0.355, 0.9322], ["Si", 0.1346, 0.9582, 0.6552], ["N", 0.515, 0.7319, 0.5308], ["N", 0.9551, 0.8625, 0.8254], ["N", 0.9206, 0.4947, 0.5226], ["Si", 0.5089, 0.7219, 0.5854], ["N", 0.5187, 0.1973, 0.5091], ["N", 0.0022, 0.9761, 0.906], ["N", 0.4514, 0.2067, 0.6921], ["Al", 0.1688, 0.6708, 0.4973], ["N", 0.216, 0.0939, 0.9581], ["Si", 0.9093, 0.3645, 0.7092], ["Si", 0.6069, 0.0849, 0.4886], ["Al", 0.183, 0.8866, 0.5525], ["Si", 0.2068, 0.0148, 0.735], ["N", 0.5205, 0.42, 0.6907], ["N", 0.3863, 0.8934, 0.9744], ["Si", 0.6194, 0.5817, 0.9417], ["Al", 0.08, 0.1179, 0.9243], ["N", 0.6646, 0.4677, 0.5381], ["N", 0.1077, 0.727, 0.5498], ["N", 0.231, 0.3853, 0.7235], ["Al", 0.8696, 0.2, 0.4907], ["Si", 0.1124, 0.3612, 0.9239], ["Si", 0.7116, 0.6666, 0.6216], ["N", 0.2068, 0.1346, 0.7705], ["N", 0.775, 0.2919, 0.6894], ["Si", 0.8142, 0.4835, 0.5614], ["Al", 0.1812, 0.4324, 0.6653], ["N", 0.409, 0.6523, 0.6895], ["N", 0.1513, 0.7074, 0.8653], ["Si", 0.122, 0.7569, 0.7241], ["N", 0.988, 0.6938, 0.7019], ["N", 0.2405, 0.1467, 0.4744], ["N", 0.7438, 0.5127, 0.9138], ["Si", 0.8366, 0.6419, 0.7139], ["Al", 0.615, 0.4045, 0.8896], ["Al", 0.3713, 0.9314, 0.6002], ["Si", 0.3535, 0.4509, 0.5019], ["N", 0.9818, 0.7289, 0.949], ["Si", 0.6835, 0.0059, 0.7965], ["N", 0.734, 0.6311, 0.4639], ["Al", 0.0226, 0.7054, 0.8323], ["N", 0.2593, 0.3627, 0.9539], ["Si", 0.2809, 0.3414, 0.583], ["Al", 0.7805, 0.9876, 0.5594], ["Al", 0.8927, 0.6131, 0.9047], ["N", 0.3598, 0.9478, 0.541], ["N", 0.7583, 0.3188, 0.4667], ["Si", 0.7335, 0.9208, 0.7285], ["N", 0.7541, 0.0724, 0.51], ["N", 0.517, 0.9505, 0.4744], ["N", 0.3936, 0.4154, 0.5525], ["N", 0.7609, 0.0253, 0.6128], ["N", 0.9502, 0.8106, 0.6243], ["Si", 0.6334, 0.9437, 0.6367], ["N", 0.6559, 0.5979, 0.9932], ["N", 0.5729, 0.9653, 0.9068], ["Al", 0.4056, 0.3548, 0.7286], ["N", 0.536, 0.3096, 0.7664], ["N", 0.3576, 0.9671, 0.7255], ["Al", 0.1659, 0.5819, 0.5769], ["N", 0.7196, 0.2545, 0.898], ["N", 0.0548, 0.1807, 0.611], ["Si", 0.0465, 0.7178, 0.6528], ["N", 0.4999, 0.4975, 0.4792], ["Si", 0.4247, 0.8463, 0.5048], ["N", 0.9741, 0.0579, 0.465], ["N", 0.3434, 0.3706, 0.4507], ["Al", 0.36, 0.1254, 0.521], ["N", 0.1797, 0.2397, 0.8938], ["N", 0.0427, 0.4963, 0.9079], ["N", 0.9967, 0.2571, 0.742], ["N", 0.6621, 0.8613, 0.8233], ["Si", 0.2401, 0.4931, 0.7661], ["Al", 0.5527, 0.5762, 0.6719], ["N", 0.7383, 0.9205, 0.6775], ["N", 0.3899, 0.8308, 0.8831], ["N", 0.7248, 0.6319, 0.6743], ["N", 0.2607, 0.6016, 0.9445], ["N", 0.654, 0.5621, 0.7892], ["N", 0.1013, 0.8968, 0.7486], ["N", 0.9108, 0.1174, 0.8383], ["N", 0.3169, 0.3669, 0.635], ["Si", 0.9177, 0.8632, 0.9312], ["N", 0.3684, 0.2065, 0.8328], ["N", 0.6328, 0.1134, 0.4353], ["Si", 0.4559, 0.9159, 0.7623], ["N", 0.1721, 0.997, 0.8435], ["Si", 0.5398, 0.4595, 0.7936], ["N", 0.8401, 0.3638, 0.5951], ["N", 0.4555, 0.2059, 0.9424], ["N", 0.8131, 0.782, 0.899], ["Al", 0.8658, 0.9382, 0.4896], ["N", 0.2184, 0.65, 0.7496], ["N", 0.8213, 0.0201, 0.7642], ["N", 0.1054, 0.0282, 0.5366], ["N", 0.3667, 0.7601, 0.6027], ["N", 0.1133, 0.6549, 0.4422], ["Si", 0.386, 0.6573, 0.7412], ["N", 0.574, 0.3084, 0.6162], ["Si", 0.4528, 0.861, 0.9292], ["Al", 0.0667, 0.4091, 0.5227], ["N", 0.1531, 0.601, 0.6368], ["N", 0.868, 0.4988, 0.7379], ["N", 0.8205, 0.6243, 0.5865], ["N", 0.6289, 0.8063, 0.6098], ["N", 0.5076, 0.4805, 0.9279], ["Al", 0.6224, 0.2968, 0.7145], ["N", 0.6423, 0.1325, 0.8261], ["N", 0.6006, 0.975, 0.7515], ["Al", 0.8143, 0.4909, 0.7962], ["N", 0.0208, 0.2564, 0.5058], ["Al", 0.5085, 0.9141, 0.853], ["N", 0.5428, 0.3813, 0.84], ["Al", 0.6046, 0.3473, 0.5005], ["Al", 0.0003, 0.3364, 0.6084], ["Si", 0.1517, 0.1066, 0.5806], ["N", 0.5648, 0.7431, 0.9452], ["Al", 0.806, 0.7835, 0.8433], ["N", 0.4066, 0.9727, 0.809], ["Al", 0.2391, 0.8501, 0.8637], ["N", 0.0223, 0.3564, 0.6682], ["N", 0.566, 0.5868, 0.6107], ["Si", 0.1461, 0.2822, 0.7591], ["N", 0.8154, 0.3215, 0.8105], ["N", 0.8393, 0.3939, 0.9878], ["Al", 0.6104, 0.6108, 0.5038], ["N", 0.8583, 0.8651, 0.438], ["N", 0.7919, 0.7747, 0.7483], ["N", 0.2849, 0.4769, 0.8786], ["N", 0.9899, 0.0119, 0.6696], ["N", 0.4777, 0.7607, 0.7649], ["N", 0.2987, 0.7793, 0.4764]]}, "definitions": "The barrier for holes is the channel's valence edge less the insulator's, and that for electrons is the insulator's conduction edge less the channel's. By our own rule, the glass's valence edge passes over one filled level for every 20 anions, which in oxides usually puts it 0.2 to 0.7 eV under the highest, and with nitrogen can put it further. Its conduction edge passes over up to as many empty levels that are spread over fewer than ten atoms.", "notes_on_the_results": {"why_null": "Most of this design's stacks have no gap, so charge can cross their interfaces and pin the line-up. The mean barriers are left null, as are those of each stack with no gap."}, "run_times": ["r²SCAN and HSE06 on the channel's crystal in our DFT code (8 atoms): 26 s on 16 vCPUs (Intel Xeon).", "melt, quench and vibrations of the glass with PET-MAD, 6 runs (130 atoms): 1,259 to 3,785 s each on 4 vCPUs (AMD EPYC, Intel Xeon).", "r²SCAN relaxation of the glass in our DFT code, 5 runs (130 atoms): 117 to 394 s each on 16 vCPUs (AMD EPYC, Intel Xeon).", "levels of the glass in our DFT code, once with HSE06 and twice with dielectric-dependent PBE0, 5 runs (130 atoms): 137 to 277 s each on 16 vCPUs (AMD EPYC, Intel Xeon).", "r²SCAN relaxation of the glass in our DFT code, with no result: 255 s on 16 vCPUs (Intel Xeon).", "melt and quench of the insulator on the channel with PET-MAD, 10 runs (259 atoms): 1,031 to 1,644 s each on 16 vCPUs (AMD EPYC, Intel Xeon).", "r²SCAN relaxation of the stack in our DFT code, 10 runs (259 atoms): 80 to 393 s each on 16 vCPUs (AMD EPYC)."]}